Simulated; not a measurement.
{"formula": "SnB4O7", "space_group": "Pmn2_1", "property": "point defect", "of": {"defect": "In on Sn's site"}, "method": {"name": "HSE06 supercell at one k-point, with the atoms held where r²SCAN left them after a search in PBEsol, and corrected for its size", "program": "VASP 6.6.1, with our DFT code for the band gap and the permittivities, and pydefect 0.10.1 for the correction"}, "notes": ["Charges from +1 to −1 were calculated, in a supercell of 120 atoms whose images lie 9.6 Å apart. There, at one mean-value k-point, away from Γ, VASP relaxed nine defect structures with PBEsol, and then, with r²SCAN, the best at each charge that the defect held. A relaxation stops, often at its first step in the second functional, once it is predicted to gain under 4 meV more in the first or 8 meV in the second, and that gain is counted. One that runs out of steps may have up to 50 meV left. The size correction (after Kumagai and Oba) uses a static permittivity of 13 to 27 by axis.", "Only the nearest neighbours are listed, so longer bonds may be left out.", "The remaining notes are on the crystal's structure and ground state.", "The measured crystal that matches it was made under high pressure, and may be only metastable at normal pressure.", "The gap in r²SCAN is typically 20 to 30% too narrow, by our tests."], "caution": "Some of these results are doubtful; see the notes after them.", "structure": {"cell": {"a": 10.872, "b": 4.451, "c": 4.237}, "sites": [["Sn", "2a", 0, 0.1705, 0], ["B", "4b", 0.1227, 0.6721, 0.445], ["B", "4b", 0.2489, 0.8238, 0.9143], ["O", "2a", 0, 0.768, 0.3361], ["O", "4b", 0.1382, 0.7273, 0.7744], ["O", "4b", 0.143, 0.3591, 0.3645], ["O", "4b", 0.2189, 0.8713, 0.2684]], "relaxed_in": "r²SCAN", "starting_structure": "a measured one from the Crystallography Open Database"}, "values": {"host_band_gap_eV": 4.79, "stable_charges": [1, 0, -1], "transition_levels": [{"charges": "+1/0", "above_valence_band_eV": 1.36, "below_conduction_band_eV": 3.44}, {"charges": "0/-1", "above_valence_band_eV": 2.15, "below_conduction_band_eV": 2.64}]}, "ground_state": {"method": "r²SCAN", "program": "our DFT code", "energy_above_hull_meV_per_atom": 0, "magnetic_order": "none"}, "notes_on_the_results": {"notes": ["VASP then ran HSE06 on three of the defect's structures and on the perfect cell, with the atoms held. Those are the states that were stable in r²SCAN or might become so, and the hybrid hasn't tested any other charge. The valence-band top is the perfect cell's highest level, moved by r²SCAN's step from its k-point to the true top, and the gap of 4.8 eV is HSE06's by our DFT code. These values leave out spin–orbit coupling, which narrows the ground state's gap by 0.05 eV.", "As the Fermi level rises through the gap, the defect's charge goes from +1 to 0, then −1. (+1/0) lies 1.36 eV above the valence-band top and 3.44 eV below the conduction-band bottom. (0/−1) lies 2.15 eV above the valence-band top and 2.64 eV below the conduction-band bottom.", "Counting from the valence-band top, the study from r²SCAN's energies, in the same gap, has (+1/0) at 1.43 eV; (0/−1) at 2.25 eV.", "At a charge of −1, it has 8 O at 2.50 to 3.01 Å, where Sn had 8 O at 2.29 to 3.05 Å. At a charge of 0, with one unpaired electron and 66% of the atoms' spin on one In, it has 5 O at 2.24 to 2.56 Å, where Sn had 5 O at 2.29 to 2.66 Å. At a charge of +1, it has 5 O at 2.12 to 2.33 Å, where Sn had 5 O at 2.29 to 2.66 Å.", "HSE06 often makes so wide a gap too narrow, by a few tenths of an eV or, in the widest, by over 2 eV, so levels may lie further from one edge or both than is given, and one just inside the true gap may be missed."], "on_the_method": {"known_error": "Twenty donors' levels were 0.13 eV from measured ones on average, but the eight deeper than 0.1 eV were 0.3 off and the worst 1.2."}}, "run_times": {"this_property": ["Our DFT code, r²SCAN single point (24 atoms, 60 k-points): 15 s on 4 vCPUs (AMD EPYC).", "Our DFT code, HSE06 single point with band energies (24 atoms, 36 k-points, bands at 1 k-point): 51 s on 16 vCPUs (AMD EPYC).", "Our DFT code, r²SCAN single point with band energies (24 atoms, 147 k-points, bands at 4 k-points): 25 s on 4 vCPUs (AMD EPYC).", "Our DFT code, r²SCAN DFPT Γ-point phonons, permittivity and Born charges with their ground state (24 atoms, 60 k-points, further k-points of its own for the field's response): 56 s on 16 vCPUs (AMD EPYC).", "pydefect, finite-size charge corrections, 10 runs: 2 to 3 s each on 4 vCPUs (AMD EPYC), summing to 21 s.", "Its runs, timed or not, include those on the perfect crystal, and the semilocal search for the defect's structures."]}}